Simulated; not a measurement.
{"step": "N–H + H′₂ → N–H′ + HH′", "site": "a dangling bond on N, backed by two Si", "place": "0.3 Å into the amorphous SiO₂ from interface 2, strained Si₀.₇₅Ge₀.₂₅(110) under nitrided SiO₂", "stack": "nitrided SiO₂ on strained Si₀.₇₅Ge₀.₂₅(110)", "series": ["X–H + H′₂ → X–H′ + HH′ (X is the site's own atom), at the dangling bond that H131 leaves in a stack of nitrided SiO₂ on Si(110), and in stacks of the same bonding, by the channel's share of Ge"], "model": "The clean cell has 235 atoms and is 10.9 × 11.5 Å in the plane. It repeats 19 Å of Si₀.₇₅Ge₀.₂₅ and 13 Å of amorphous SiO₂, with no vacuum. In the plane the Si₀.₇₅Ge₀.₂₅ has r²SCAN's lattice constant of Si (a = 5.444 Å). The alloy has its share of Ge in each plane, at random, but its atoms that bond to the film's anions are all Si, and so are those that bear H. Its band edges are those of a 16-atom cell, which in r²SCAN lay within 0.06 eV (about 10% of the gap) of the mean of six random 64-atom ones. The film is one small, fully bonded network of about 2.3 g/cm³, which stands in for the glass. It has five N atoms near interface 1 and three near interface 2, but its band edges and permittivity are taken as the pure oxide's. The channel's atoms with one, two and three bonds to O or N number 11, 0 and 0 at interface 1, and 10, 0 and 1 at interface 2. The cell has the bonds of a model of nitrided SiO₂ on Si(110). That is one of 48 networks that were annealed by switching bonds under a model of springs, with four H atoms on chosen sorts of site. The learned potential PET-MAD relaxed the lowest, and r²SCAN chose among eight for a low energy, a clean gap, a small field in the channel and a usual density. The cell was aged until 47 anneals and pushes with PET-MAD proposed nothing that r²SCAN put 0.01 eV lower. r²SCAN then relaxed its atoms and its period. A real interface has many local structures, and this is only one.", "method": "Plane-wave PAW DFT in our DFT code, with waves that fade out about a cutoff of 510 eV and end at 561, the one k-point (¼, ¼, ¼) and 0.01 eV of Gaussian smearing. A model of springs sketched routes for this step, with its possible partners and the sides from which they meet. PET-MAD and another learned potential followed those, and proposed 2 routes. The meta-GGA r²SCAN took a single point at each one's top, and relaxed the ends of each, with all atoms free in a fixed lattice. It ran a climbing-image nudged elastic band of five inner images on 1 of them. The screened hybrid HSE06 then relaxed that route's ends and band again. The values in the double range-separated hybrid HISS are single points on HSE06's structures. The values in r²SCAN+rVV10 and the GGA RPBE are single points on r²SCAN's structures. The periodic images of each stage's fitted dipole are removed by this study's own model of layered dielectrics. Every functional's start, top and end were solved with a search for lower electronic states. This is one step at one site of one model, and another mechanism can be lower. The energies have no vibrations, tunnelling or temperature.", "known_errors": "Against 10 measured activation energies of H₂'s reaction with dangling bonds and of the H's loss, with zero-point terms, HSE06 was 0.35 eV off on average (16% of their size). That missed our marks, but beat predicting no change between like cases. The others' mean misses were: HISS 0.36 eV (17%), r²SCAN 0.39 eV (18%). At the Si and Ge of a channel, its barriers counted from H₂ in the gas were on average 0.33 eV too low (21%), and its energies to free an H atom 0.48 eV too high (18%). Some of the measured barriers count from H₂ dissolved in the oxide, which could move that first error by 0.1 eV (6%) either way. Those are all in Si, SiGe, SiC or SiO₂, and no other material's, passivant's or step's energy was checked. In 162 cases drawn at random, a wider search from another seed found a top over 0.1 eV lower in r²SCAN for 11, by up to 1.05 eV (65% of its barrier). In 124 cases, VASP's r²SCAN barrier on the same structures differed by 0.01 eV on average (0.9%).", "conventions": "The reaction energy is the end's less the start's. Each is this route's own local minimum, with the reactants or the products side by side, and their lowest form can lie well under it. Atoms keep their numbers in the clean stack, but for added ones and the site's own H, which follow those, and z runs across the layers. Each near atom is given in one periodic image, so a bond may cross the cell's edge. An IAO charge is an atom's charge in our DFT code's intrinsic atomic orbitals.", "bonds_in_HSE06": {"broken": ["N130–H236", "H237–H238"], "formed": ["N130–H237", "H236–H238"]}, "barrier_eV": {"HSE06": 3.19, "HISS": 3.36, "r²SCAN": 3.23, "r²SCAN+rVV10": 3.22, "RPBE": 3.2}, "reverse_barrier_eV": {"HSE06": 3.19, "HISS": 3.36, "r²SCAN": 3.23, "r²SCAN+rVV10": 3.22, "RPBE": 3.19}, "reaction_energy_eV": {"HSE06": 0.0, "HISS": 0.0, "r²SCAN": 0.0, "r²SCAN+rVV10": 0.0, "RPBE": 0.0}, "eV over the neutral passivated site alone and H₂ in the gas": {"start": {"HSE06": 0.37, "HISS": 0.31, "r²SCAN": 0.3, "r²SCAN+rVV10": 0.19, "RPBE": 0.65}, "top": {"HSE06": 3.55, "HISS": 3.67, "r²SCAN": 3.53, "r²SCAN+rVV10": 3.41, "RPBE": 3.85}, "end": {"HSE06": 0.37, "HISS": 0.31, "r²SCAN": 0.3, "r²SCAN+rVV10": 0.2, "RPBE": 0.65}}, "agreement_of_the_functionals": {"spread_of_the_barrier": "0.17 eV, or 5% of HSE06's barrier", "all_give_the_reaction_energy_one_sign": true}, "paths": {"HSE06": {"distance_along_it_angstrom": [0.0, 1.81, 2.58, 4.71, 7.05, 9.16, 10.35], "uncorrected_energy_eV": [0.0, 0.03, 0.05, 3.19, 0.2, 0.05, 0.0], "lengths_angstrom": {"N130–H236": [1.02, 1.02, 1.01, 1.68, 2.64, 2.73, 3.08], "N130–H237": [3.08, 2.83, 2.85, 1.65, 1.01, 1.01, 1.01], "H236–H238": [2.45, 2.57, 2.42, 0.94, 0.74, 0.74, 0.74], "H237–H238": [0.74, 0.74, 0.74, 0.89, 2.39, 2.98, 2.46]}}, "r²SCAN": {"distance_along_it_angstrom": [0.0, 1.12, 2.13, 3.67, 5.03, 7.12, 8.27], "uncorrected_energy_eV": [0.0, 0.02, 0.11, 3.23, 0.73, 0.01, 0.0], "lengths_angstrom": {"N130–H236": [1.02, 1.02, 1.02, 1.67, 2.47, 2.5, 3.08], "N130–H237": [3.08, 2.51, 2.55, 1.62, 1.02, 1.02, 1.02], "H236–H238": [2.46, 2.83, 2.35, 0.96, 0.73, 0.74, 0.74], "H237–H238": [0.74, 0.74, 0.74, 0.9, 1.66, 2.97, 2.46]}}}, "hydrogen's_vibrations_in_r²SCAN": {"moving_atoms_with_all_others_held": ["H236", "H237", "H238"], "harmonic_modes_per_cm": {"start": [224, 274, 397, 451, 524, 566, 1176, 3336, 4446], "top": ["1960i", 293, 436, 747, 772, 1110, 1472, 2429, 3005], "end": [248, 275, 409, 451, 525, 565, 1176, 3335, 4440]}, "zero_point_energy_to_add_eV": {"barrier": {"H": -0.07, "D": -0.049}, "reverse_barrier": {"H": -0.072, "D": -0.051}, "reaction_energy": {"H": 0.002, "D": 0.001}}}, "rates": {"about": "Estimates as (kT/h) exp(−barrier/kT), with any zero-point term above, and with no entropy or tunnelling. They are for atoms that already lie as at that end, so the supply of a reactant isn't in them. A barrier under 0.15 eV has none, nor has a path with no top between its ends, or an end that is held or that lies over a dip. The isotope ratio is from the harmonic partition functions of the modes above. An error of 0.1 eV is a factor of 18 at 125 °C, and of 6 at 400 °C.", "forward at 125 °C": {"log10_per_second": {"HSE06": -26.6, "HISS": -28.7, "r²SCAN": -27.1, "r²SCAN+rVV10": -27.0, "RPBE": -26.7}, "spread_in_decades": 2.1, "rate_over_that_with_D_for_every_moving_H": 3.0}, "forward at 400 °C": {"log10_per_second": {"HSE06": -10.2, "HISS": -11.5, "r²SCAN": -10.5, "r²SCAN+rVV10": -10.4, "RPBE": -10.3}, "spread_in_decades": 1.3, "rate_over_that_with_D_for_every_moving_H": 2.4}, "reverse at 125 °C": {"log10_per_second": {"HSE06": -26.5, "HISS": -28.7, "r²SCAN": -27.1, "r²SCAN+rVV10": -26.9, "RPBE": -26.5}, "spread_in_decades": 2.2, "rate_over_that_with_D_for_every_moving_H": 3.0}, "reverse at 400 °C": {"log10_per_second": {"HSE06": -10.2, "HISS": -11.5, "r²SCAN": -10.5, "r²SCAN+rVV10": -10.4, "RPBE": -10.2}, "spread_in_decades": 1.3, "rate_over_that_with_D_for_every_moving_H": 2.4}}, "electrons_in_HSE06": {"gap of Si₀.₇₅Ge₀.₂₅, eV": 0.9, "start": {"iao_charges": {"H236": 0.32, "H237": 0.01, "H238": 0.0, "N130": -1.04}}, "top": {"iao_charges": {"H236": 0.29, "H237": 0.24, "H238": 0.09, "N130": -1.16}}, "end": {"iao_charges": {"H236": 0.01, "H237": 0.32, "H238": 0.0, "N130": -1.04}}}, "ends_in_HSE06": {"start": [{"atom": "H236", "bonds_angstrom": {"N130": 1.015}}, {"atom": "H237", "bonds_angstrom": {"H238": 0.74}}, {"atom": "H238", "bonds_angstrom": {"H237": 0.74}}, {"atom": "N130", "bonds_angstrom": {"H236": 1.015, "Si160": 1.687, "Si3": 1.715}, "bond_angles_degrees": [109.8, 117.2, 132.1]}], "end": [{"atom": "H236", "bonds_angstrom": {"H238": 0.74}}, {"atom": "H237", "bonds_angstrom": {"N130": 1.015}}, {"atom": "H238", "bonds_angstrom": {"H236": 0.74}}, {"atom": "N130", "bonds_angstrom": {"H237": 1.015, "Si160": 1.687, "Si3": 1.715}, "bond_angles_degrees": [109.8, 117.2, 132.1]}]}, "near_atoms_in_HSE06_angstrom": {"start": {"H238": [-1.16, 0.28, 0.88], "H237": [-1.82, 0.04, 1.11], "H236": [1.19, -0.28, 1.32], "O221": [-0.94, -1.16, -1.04], "O232": [1.38, -1.77, 0.08], "N130": [1.09, 0.48, 1.99], "Si149": [0.34, -2.12, -1.14], "O180": [2.05, 1.47, -0.15], "O191": [-2.04, 1.09, -1.75], "O171": [-0.34, 2.86, -0.73], "Si148": [-2.01, -0.48, -2.05], "Si160": [1.86, 1.86, 1.41], "Si3": [0.03, 0.23, 3.31], "O199": [-2.16, 2.44, 2.01], "O170": [-2.17, -2.17, 2.08], "Si146": [2.42, -2.8, 0.8], "Si4": [-1.05, -1.88, 3.27], "N129": [1.05, 3.39, 1.48], "Si1": [-1.25, 2.21, 3.35], "O194": [3.4, -1.92, 1.73], "Si158": [-3.39, 2.67, 1.01], "O188": [-3.91, 1.2, 0.6], "O224": [3.31, 2.13, 2.04]}, "top, those over 0.1 Å from the start": {"H238": [0.0, 0.0, 0.0], "H237": [0.15, 0.52, 0.71], "H236": [0.69, -0.19, 0.61], "O221": [-0.85, -1.29, -1.14], "O232": [1.39, -1.88, 0.01], "N130": [1.15, 0.59, 2.03], "Si149": [0.39, -2.34, -1.21], "O180": [2.07, 1.77, -0.08], "O191": [-1.96, 1.0, -1.65], "O171": [-0.24, 2.73, -0.67], "Si160": [1.93, 1.96, 1.53], "Si3": [0.14, 0.26, 3.34], "O199": [-2.23, 1.93, 1.96], "O170": [-2.09, -2.09, 2.07], "N129": [1.1, 3.48, 1.57], "Si1": [-1.3, 2.11, 3.32], "Si158": [-3.39, 2.56, 1.03], "O188": [-4.25, 1.35, 0.41], "O224": [3.45, 2.21, 2.02]}, "end, those over 0.1 Å from the start": {"H237": [1.19, -0.28, 1.32], "H236": [-1.83, 0.04, 1.11]}}, "run_times": ["r²SCAN relaxation in our DFT code (235 atoms): 61 s on 16 vCPUs (AMD EPYC).", "r²SCAN single point with a search for lower states in our DFT code, 4 runs (235 to 237 atoms): 123 to 211 s each on 16 vCPUs (AMD EPYC).", "sketches of the reaction's routes from a model of springs: 3 s on 2 vCPUs (AMD EPYC).", "searches for saddles and their ends with a learned potential, and not DFT (237 atoms): 8 s on one shared H100.", "r²SCAN single point in our DFT code, 2 runs (237 atoms): 49 to 71 s each on 16 vCPUs (AMD EPYC).", "r²SCAN relaxation of a reaction's end in our DFT code, 4 runs (237 atoms): 97 to 253 s each on 16 vCPUs (AMD EPYC, Intel Xeon).", "search of the reaction's routes with the learned potential PET-MAD (237 atoms): 689 s on 16 vCPUs (AMD EPYC).", "r²SCAN elastic band in our DFT code (237 atoms): 1,693 s on 16 vCPUs (AMD EPYC 9755).", "HSE06 relaxation in our DFT code (235 atoms): 268 s on 16 vCPUs (AMD EPYC).", "HSE06 single point with a search for lower states in our DFT code (235 atoms): 37 s on one H200.", "HSE06 relaxation of a reaction's end in our DFT code, 2 runs (237 atoms): 248 to 259 s each on 16 vCPUs (AMD EPYC).", "HSE06 elastic band in our DFT code (237 atoms): 3,766 s on 32 vCPUs (AMD EPYC).", "HSE06 single point with a search for lower states in our DFT code, 3 runs (237 atoms): 571 to 1,204 s each on 32 vCPUs (AMD EPYC, Intel Xeon).", "HISS single point with a search for lower states in our DFT code, 3 runs (237 atoms): 731 to 926 s each on 32 vCPUs (AMD EPYC, Intel Xeon).", "HISS single point with a search for lower states in our DFT code (235 atoms): 57 s on one H200.", "RPBE single point with a search for lower states in our DFT code, 4 runs (235 to 237 atoms): 94 to 116 s each on 16 vCPUs (AMD EPYC, Intel Xeon).", "r²SCAN+rVV10 single point with a search for lower states in our DFT code, 4 runs (235 to 237 atoms): 108 to 199 s each on 16 vCPUs (AMD EPYC, Intel Xeon).", "r²SCAN displacements of hydrogen in our DFT code, 3 runs (237 atoms): 454 to 497 s each on 16 vCPUs (AMD EPYC)."]}